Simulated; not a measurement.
{"formula": "Ba2Mn3As2O2", "space_group": "I4/mmm", "property": "shifts of the vibrations at Γ with pressure", "method": {"name": "harmonic modes at Γ, from force constants by displacements in r²SCAN, in cells with 2% less and more volume, with the shape and atoms relaxed, in the same magnetic order", "program": "The DFT code, with our own scripts for the modes and their slopes", "known_error": "In our only test on a metal, Sb, the slope was nearly twice the measured one, while in 14 insulators without moments, half of 62 measured slopes, all under 10 cm⁻¹ per GPa, were met within 0.4."}, "notes": ["A Grüneisen parameter is −d ln ν/d ln V, and a slope is that times the frequency over the bulk modulus, both at zero pressure and 0 K.", "In our tests, two codes' Grüneisen parameters differed by up to 0.15 for lines above 170 cm⁻¹, and mostly by up to 0.4 for those from 90 to 150, and none under 90 was compared. For a line near 90 cm⁻¹ that pressure softens fast, they were −5.9 and −4.4.", "In our tests on 20 non-magnetic metals in r²SCAN, 1.5 times the k-points along each axis changed the highest line's Grüneisen parameter by 3% or less in 18, and by 10 and 14% in the other two.", "The magnetic order lowers the symmetry, and so splits some lines. Their means are given.", "The k-points can move a metal's low modes far: in our tests a denser mesh raised one by half in one metal, and made a large imaginary one real in another.", "The remaining notes are on the crystal's structure and ground state.", "r²SCAN can give a metal moments that are too large, or that the real one lacks, and can choose the wrong order.", "r²SCAN's large moments on Mn made several metals' volumes over 5% too large in our tests."], "caution": "Some of these results are doubtful; see the notes after them.", "values": {"highest_mode_slope_cm-1_per_GPa": 7.7, "highest_mode_gruneisen_parameter": 1.22, "least_gruneisen_parameter_of_modes_from_50_cm-1": null, "modes": [{"frequency_cm-1": 73, "symmetry": "A2u", "allowed_in": "infrared", "gruneisen_parameter": 2.3, "slope_cm-1_per_GPa": 2.6, "kinetic_energy_and_motion": "Mn 49%, As 33%, Ba 15%"}, {"frequency_cm-1": 79, "symmetry": "Eu", "allowed_in": "infrared", "gruneisen_parameter": 2.8, "slope_cm-1_per_GPa": 3.5, "kinetic_energy_and_motion": "Mn 39%, Ba 29%, As 27%"}, {"frequency_cm-1": 83, "symmetry": "Eg", "allowed_in": "Raman", "gruneisen_parameter": 1.6, "slope_cm-1_per_GPa": 2.0, "kinetic_energy_and_motion": "Ba 89%"}, {"frequency_cm-1": 121, "symmetry": "Eg", "allowed_in": "Raman", "gruneisen_parameter": 1.1, "slope_cm-1_per_GPa": 2.0, "kinetic_energy_and_motion": "As 57%, Mn 32%"}, {"frequency_cm-1": 130, "symmetry": "A2u", "allowed_in": "infrared", "gruneisen_parameter": 1.2, "slope_cm-1_per_GPa": 2.5, "kinetic_energy_and_motion": "Mn 54%, Ba 39%"}, {"frequency_cm-1": 139, "symmetry": "A1g", "allowed_in": "Raman", "gruneisen_parameter": null, "slope_cm-1_per_GPa": null, "kinetic_energy_and_motion": "Ba 86%"}, {"frequency_cm-1": 159, "symmetry": "Eu", "allowed_in": "infrared", "gruneisen_parameter": 1.2, "slope_cm-1_per_GPa": 3.1, "kinetic_energy_and_motion": "Mn 56%, Ba 26%, O 18%"}, {"frequency_cm-1": 160, "symmetry": "B1g", "allowed_in": "Raman", "gruneisen_parameter": 1.0, "slope_cm-1_per_GPa": 2.6, "kinetic_energy_and_motion": "Mn 100%"}, {"frequency_cm-1": 174, "symmetry": "A1g", "allowed_in": "Raman", "gruneisen_parameter": 0.97, "slope_cm-1_per_GPa": 2.7, "kinetic_energy_and_motion": "As 86%"}, {"frequency_cm-1": 209, "symmetry": "B2u", "allowed_in": "neither Raman nor infrared", "gruneisen_parameter": 2.34, "slope_cm-1_per_GPa": 7.8, "kinetic_energy_and_motion": "O 100%"}, {"frequency_cm-1": 212, "symmetry": "Eu", "allowed_in": "infrared", "gruneisen_parameter": 1.15, "slope_cm-1_per_GPa": 3.9, "kinetic_energy_and_motion": "Mn 51%, As 48%"}, {"frequency_cm-1": 217, "symmetry": "Eg", "allowed_in": "Raman", "gruneisen_parameter": 1.3, "slope_cm-1_per_GPa": 4.5, "kinetic_energy_and_motion": "Mn 66%, As 34%"}, {"frequency_cm-1": 236, "symmetry": "A2u", "allowed_in": "infrared", "gruneisen_parameter": 0.94, "slope_cm-1_per_GPa": 3.5, "kinetic_energy_and_motion": "Mn 62%, As 33%"}, {"frequency_cm-1": 279, "symmetry": "Eu", "allowed_in": "infrared", "gruneisen_parameter": 2.15, "slope_cm-1_per_GPa": 9.5, "kinetic_energy_and_motion": "O 74%, Mn 25%; stretches Mn–O"}, {"frequency_cm-1": 325, "symmetry": "A2u", "allowed_in": "infrared", "gruneisen_parameter": 0.77, "slope_cm-1_per_GPa": 4.0, "kinetic_energy_and_motion": "O 86%"}, {"frequency_cm-1": 396, "symmetry": "Eu", "allowed_in": "infrared", "gruneisen_parameter": 1.22, "slope_cm-1_per_GPa": 7.7, "kinetic_energy_and_motion": "O 98%; stretches Mn–O"}], "bulk_modulus_GPa": 63, "percent_change_of_axes_for_1_percent_of_volume": {"a": 0.23, "c": 0.54}}, "structure": {"cell": {"a": 4.213, "c": 19.961}, "sites": [["Ba", "4e", 0, 0, 0.411], ["Mn", "2a", 0, 0, 0], ["Mn", "4d", 0, 0.5, 0.25], ["As", "4e", 0, 0, 0.1766], ["O", "4c", 0, 0.5, 0]], "relaxed_in": "r²SCAN", "starting_structure": "a calculated one from the Materials Project"}, "ground_state": {"method": "r²SCAN", "program": "dft", "energy_above_hull_meV_per_atom": 0, "magnetic_order": "antiferromagnetic"}, "notes_on_the_results": {"notes": ["The line at 139 cm⁻¹ moves too unevenly on the two sides to have a single slope. Squeezing and stretching give Grüneisen parameters of 0.58 and 1.76. Any other figure for such a line is the mean of the two sides', and counts as no value.", "If it's really a metal, free electrons largely hide the infrared lines.", "A separate calculation of its harmonic spectrum, by frozen waves, found no imaginary mode at its own wavevectors.", "The remaining notes are on the crystal's structure and ground state.", "In its magnetic order, a distortion shifts atoms by up to 0.01 Å, which is averaged out in the structure that is given."]}, "run_times": {"this_property": ["r²SCAN relaxation in a fixed cell, 8 runs (18 atoms, 252 k-points, spin-polarised): from 28 s to 40 s (both of those: 3 steps) on 16 vCPUs (AMD EPYC), summing to 4.8 min.", "r²SCAN finite-difference Γ-point phonons with their ground state, 3 runs (18 atoms, 252 k-points, spin-polarised): 37 to 46 min each on 16 vCPUs (AMD EPYC), summing to 2.1 h.", "Together these used 35 vCPU-hours."]}}